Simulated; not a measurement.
{"formula": "Rb2LaCeO4", "space_group": "P2/m", "property": "magnetic ground state among collinear orders", "method": {"name": "r²SCAN+U (U = 1 eV on Ce)", "program": "dft", "known_error": "On oxides and halides of Ce and uranium we have tested it on only two measured magnets, which are too few to give its error."}, "notes": ["The moments are spins alone, and a site's is that within a sphere whose radius is about 0.4 of its atom's shortest bond.", "The electrons with a U may settle in several states, and this is the lowest that a search found in this cell. The moment on Ce is the spin alone, without the orbital moment, which opposes the spin and is usually larger.", "In our tests on UO₂, CeO₂ and CeF₃, the gap in r²SCAN+U was about 1 to 3 eV too narrow (against the measured gaps in Chen and Kaltsoyannis, J. Phys. Chem. C 126, 11426, 2022; Lukens et al., Chemical Science, 2023; and Itoh et al., Journal of Luminescence, 2009)."], "caution": "Some of these results are doubtful; see the notes after them.", "values": {"magnetic_order": "antiferromagnetic", "kind_of_order_is_decided_in_this_method": true, "net_moment_μB_per_formula_unit": 0.0, "site_moments_μB": {"Ce": [0.93, -0.93]}, "list_of_orders": [{"order": "the ground state's order (spins opposed in all of the Ce–Ce pairs at 3.71 Å, none at 6.43 Å and none at 6.87 Å)", "energy_meV_per_magnetic_atom": -0.5}, {"order": "spins opposed in all of the Ce–Ce pairs at 3.71 Å, none at 6.43 Å and all at 6.87 Å", "energy_meV_per_magnetic_atom": -0.5}, {"order": "spins opposed in all of the Ce–Ce pairs at 3.71 Å, all at 6.43 Å and none at 6.87 Å", "energy_meV_per_magnetic_atom": -0.4}, {"order": "spins opposed in all of the Ce–Ce pairs at 3.71 Å, all at 6.43 Å and all at 6.87 Å", "energy_meV_per_magnetic_atom": -0.4}, {"order": "parallel spins", "energy_meV_per_magnetic_atom": 0}]}, "structure": {"cell": {"a": 6.426, "b": 3.711, "c": 6.875, "beta": 108.18}, "sites": [["Rb", "1a", 0, 0, 0], ["Rb", "1e", 0.5, 0.5, 0], ["La", "1f", 0, 0.5, 0.5], ["Ce", "1g", 0.5, 0, 0.5], ["O", "2m", 0.2305, 0, 0.6818], ["O", "2n", 0.2754, 0.5, 0.3181]], "relaxed_in": "r²SCAN+U (U = 1 eV on Ce)", "starting_structure": "a calculated one from the Alexandria database"}, "ground_state": {"method": "r²SCAN+U", "program": "dft", "energy_above_hull_meV_per_atom": 0}, "notes_on_the_results": {"notes": ["By their coarse meshes of k-points, the list's energies can be several meV off.", "The lowest orders that were compared lie within 1 meV per magnetic atom of each other, so in this method the crystal would order only below about 10 K, if at all, unless other pairs of spins couple more strongly.", "Spins are opposed in all of the Ce–Ce pairs at 3.71 Å. The spins form alternating (010) layers, 3.7 Å apart.", "This is the lowest state found from ten collinear starts. The list's distances and energies, per Ce, are from rougher runs with fewer k-points, on the structure relaxed from parallel spins. With the full k-points, and relaxed only where that promised a gain, this state lies 0.5 meV per Ce below parallel spins. Relaxing this order promised next to no gain, so its structure is the one to which the parallel start relaxed. The list leaves out further states, from −0.1 up."]}}